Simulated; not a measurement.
{"formula": "Li2CdSiS4", "space_group": "Pmn2_1", "property": "band gap under pressure", "method": {"name": "r²SCAN, from cells of slightly less and more volume with the shape and atoms relaxed, at 0 K", "program": "dft", "known_error": "In our tests of r²SCAN on nine mostly stiff crystals without moments, the gap's dE/d ln V was on average 1.0 eV from the measured one and its dE/dP 7 meV per GPa, though a soft crystal's error per GPa can be many times that."}, "notes": ["The remaining notes are on the crystal's structure and ground state.", "The gap in r²SCAN is typically 20 to 30% too narrow, by our tests."], "structure": {"cell": {"a": 7.662, "b": 6.801, "c": 6.342}, "sites": [["Li", "4b", 0.2457, 0.1702, 0], ["Cd", "2a", 0, 0.3554, 0.4998], ["Si", "2a", 0, 0.6756, 1.0006], ["S", "2a", 0, 0.3761, 0.903], ["S", "2a", 0, 0.6947, 0.3361], ["S", "4b", 0.223, 0.8282, 0.8825]], "relaxed_in": "r²SCAN", "starting_structure": "a calculated one from the Open Quantum Materials Database"}, "values": {"gap_slope_with_pressure_meV_per_GPa": 78.3, "gap_slope_with_log_volume_eV": -3.43, "least_direct_gap_slope_with_log_volume_eV": -3.88, "hydrostatic_bulk_modulus_GPa": 43.8}, "ground_state": {"method": "r²SCAN", "program": "dft", "energy_above_hull_meV_per_atom": 0, "band_gap_eV": 3.23, "magnetic_order": "none"}, "notes_on_the_results": {"notes": ["With 2% less and more volume (steps of 0.02 in ln V), and the shape and atoms relaxed, the pressure changes by +0.92 and −0.84 GPa, which is a bulk modulus of 43.8 GPa. Each 1% of volume changes a by 0.24%, b by 0.45% and c by 0.31%.", "The r²SCAN gap changes by +67 meV when squeezed and by −70 meV when stretched, so dE/d ln V is −3.43 eV and dE/dP is 78.3 meV per GPa.", "The least direct gap changes by +78 meV when squeezed and by −77 meV when stretched, so its dE/d ln V is −3.88 eV and its dE/dP is 88.6 meV per GPa."]}, "run_times": {"this_property": ["r²SCAN relaxation in a fixed cell, 6 runs (16 atoms, 120 k-points): from 13 s (1 step) to 30 s (5 steps) on 16 vCPUs (AMD EPYC), summing to 2.2 min.", "r²SCAN single point with band energies, 3 runs (16 atoms, 36 k-points): from 11 s (bands at 47 k-points) to 11 s (bands at 46 k-points) on 16 vCPUs (AMD EPYC), summing to 33 s.", "Together these used 44 vCPU-minutes."]}}